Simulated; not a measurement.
{"formula": "Zr3N2", "space_group": "Immm", "property": "electric field gradients and quadrupole couplings", "method": {"name": "r²SCAN", "program": "dft", "known_error": "In our tests on 74 crystals, 83 quadrupole couplings of various elements lay typically 10% from the measured ones, and within 25% four times in five, though small ones can be far off."}, "notes": ["The gradients are for atoms at rest. Vzz is the tensor's principal value of largest size. A coupling is the size of eQVzz/h, for the isotope's tabulated quadrupole moment Q (Stone, IAEA, INDC(NDS)-0833, 2021). A site's number counts its element's sites in the structure's order."], "caution": "Some of these results are doubtful; see the notes after them.", "structure": {"cell": {"a": 3.277, "b": 4.512, "c": 9.909}, "sites": [["Zr", "2a", 0, 0, 0], ["Zr", "4i", 0, 0, 0.3195], ["N", "4j", 0.5, 0, 0.1632]], "relaxed_in": "r²SCAN", "starting_structure": "a calculated one from the Open Quantum Materials Database"}, "values": {"sites": {"Zr1": {"Vzz_1e21_V_per_m2": 8.56, "asymmetry": 0.09, "isotope": "91Zr", "quadrupole_coupling_size_MHz": 36.4, "highest_NQR_line_MHz": 10.9}, "Zr2": {"Vzz_1e21_V_per_m2": -4.79, "asymmetry": 0.47, "isotope": "91Zr", "quadrupole_coupling_size_MHz": 20.4, "highest_NQR_line_MHz": 5.88}, "N": {"Vzz_1e21_V_per_m2": -0.63, "asymmetry": 0.79, "Vzz_axis": "along b (towards a neighbouring Zr)", "isotope": "14N", "quadrupole_coupling_size_MHz": 0.312, "highest_NQR_line_MHz": 0.295}}}, "ground_state": {"method": "r²SCAN", "program": "dft", "energy_above_hull_meV_per_atom": 9, "magnetic_order": "none"}, "notes_on_the_results": {"notes": ["By Löwdin's projections, N's p orbital along the axis of Vzz holds 1.42 electrons, and the two across it 1.40 each on average. These counts move charge from anions to cations, so they compare only between sites with like neighbours, and to about 0.03 electron. In our tests an imbalance of under 0.2 electron followed the gradient poorly.", "At Zr1 and Zr2, a coarser mesh of k-points may change the gradient by up to a quarter, or by 0.04 × 10²¹ V/m² where it is small."]}, "run_times": {"this_property": ["r²SCAN single point with electric field gradients (5 atoms, 5,184 k-points): 10 s on 16 vCPUs (AMD EPYC).", "r²SCAN single point with electric field gradients (5 atoms, 2,560 k-points): 15 s on 4 vCPUs (AMD EPYC).", "r²SCAN single point (5 atoms, 1,125 k-points): 10 s on 4 vCPUs (AMD EPYC).", "Together these used 4.3 vCPU-minutes."]}}